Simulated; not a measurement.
{"formula": "CsAgIn2I8", "space_group": "P-3", "property": "electric field gradients and quadrupole couplings", "method": {"name": "r²SCAN+rVV10", "program": "dft", "known_error": "In our tests on 74 crystals, 83 quadrupole couplings of various elements lay typically 10% from the measured ones, and within 25% four times in five, though small ones can be far off."}, "notes": ["The gradients are for atoms at rest. Vzz is the tensor's principal value of largest size. A coupling is the size of eQVzz/h, for the isotope's tabulated quadrupole moment Q (Stone, IAEA, INDC(NDS)-0833, 2021). A site's number counts its element's sites in the structure's order.", "Spin–orbit coupling is left out, which can move the gradients at and beside In and I. In our tests it moved some heavy elements' by next to nothing, and Bi's in Bi₂Se₃ by over half.", "The remaining notes are on the crystal's structure and ground state.", "r²SCAN+rVV10 puts Cu's and Ag's filled d levels too high, so such a compound's gap is typically 1 to 2 eV too narrow, and can close.", "With spin–orbit coupling a gap in r²SCAN+rVV10 is usually too narrow, so it needn't be nearer the real one than the gap without."], "values": {"sites": {"Cs": {"Vzz_1e21_V_per_m2": 0.102, "asymmetry": 0.0, "isotope": "133Cs", "quadrupole_coupling_size_MHz": 0.0085, "highest_NQR_line_MHz": 0.0018}, "Ag": {"Vzz_1e21_V_per_m2": -0.7, "asymmetry": 0.0}, "In": {"Vzz_1e21_V_per_m2": -0.38, "asymmetry": 0.0, "isotope": "115In", "quadrupole_coupling_size_MHz": 7.09, "highest_NQR_line_MHz": 1.18}, "I1": {"Vzz_1e21_V_per_m2": 54.3, "asymmetry": 0.0, "Vzz_axis": "along c (towards a neighbouring In)", "isotope": "127I", "quadrupole_coupling_size_MHz": 904, "highest_NQR_line_MHz": 271}, "I2": {"Vzz_1e21_V_per_m2": 53.2, "asymmetry": 0.24, "Vzz_axis": "towards a neighbouring In", "isotope": "127I", "quadrupole_coupling_size_MHz": 885, "highest_NQR_line_MHz": 263}}}, "structure": {"cell": {"a": 7.42, "c": 10.52}, "sites": [["Cs", "1a", 0, 0, 0], ["Ag", "1b", 0, 0, 0.5], ["In", "2d", "1/3", "2/3", 0.2539], ["I", "2d", "1/3", "2/3", -0.0057], ["I", "6g", 0.0219, 0.3375, 0.6695]], "relaxed_in": "r²SCAN+rVV10", "starting_structure": "a calculated one from the Alexandria database"}, "ground_state": {"method": "r²SCAN+rVV10", "program": "dft", "energy_above_hull_meV_per_atom": 1, "magnetic_order": "none"}, "notes_on_the_results": {"notes": ["By Löwdin's projections, I1's p orbital along the axis of Vzz holds 1.50 electrons, and the two across it 1.88 each on average; I2's p orbital along the axis of Vzz holds 1.51 electrons, and the two across it 1.88 each on average. These counts move charge from anions to cations, so they compare only between sites with like neighbours, and to about 0.03 electron. In our tests such counts followed large changes of a gradient, but not always those of about 10%."]}, "run_times": {"this_property": ["r²SCAN+rVV10 single point with electric field gradients (12 atoms, 81 k-points): 45 s on 4 vCPUs (Intel Xeon).", "r²SCAN+rVV10 single point (12 atoms, 81 k-points): 66 s on 4 vCPUs (Intel Xeon).", "Together these used 7.4 vCPU-minutes."]}}